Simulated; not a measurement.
{"formula": "Ge3SiO8", "space_group": "P3_221", "property": "point defect", "of": {"defect": "Ge on Si's site"}, "method": {"name": "HSE06 supercell at one k-point, with the atoms relaxed from where r²SCAN left them after a search in PBEsol, and corrected for its size, with r²SCAN's changes of energy in a larger supercell of 144 atoms", "program": "VASP 6.6.1, with our DFT code for the band gap and the permittivities, and pydefect 0.10.1 for the correction", "known_error": "This sort of defect wasn't checked systematically, but donors' levels deeper than 0.1 eV were 0.3 eV from measured ones on average, and anion vacancies' 0.5 eV; those tests had no larger supercell and no relaxation in the hybrid."}, "notes": ["Charges from +2 to −2 were calculated, in a supercell of 72 atoms whose images lie 9.9 Å apart. There, at one mean-value k-point, away from Γ, VASP relaxed 21 defect structures with PBEsol, and then, with r²SCAN, the best at each charge that the defect held. A relaxation stops, often at its first step in the second functional, once it is predicted to gain under 4 meV more in the first or 8 meV in the second, and that gain is counted. One that runs out of steps may have up to 50 meV left. The size correction (after Kumagai and Oba) uses a static permittivity of 5.5 to 5.7 by axis.", "An electron that might trap itself beside it wasn't sought.", "The remaining notes are on the crystal's structure and ground state.", "The gap in r²SCAN is typically 20 to 30% too narrow, by our tests."], "caution": "Some of these results are doubtful; see the notes after them.", "values": {"stable_charges": null, "transition_levels": null}, "structure": {"cell": {"a": 9.944, "c": 5.6}, "sites": [["Ge", "3a", 0.2703, 0, "2/3"], ["Ge", "6c", 0.2274, 0.73, 0.0142], ["Si", "3a", 0.7774, 0, "2/3"], ["O", "6c", 0.0523, 0.7101, 0.109], ["O", "6c", 0.0579, 0.1987, 0.0944], ["O", "6c", 0.1476, 0.4494, 0.4339], ["O", "6c", 0.1943, 0.5485, 0.9233]], "relaxed_in": "r²SCAN", "starting_structure": "an ordered model of a disordered alloy, made by putting other elements into a structure from the Materials Project or the Crystallography Open Database and relaxing it with the learned potential PET-OMat"}, "ground_state": {"method": "r²SCAN", "program": "our DFT code", "energy_above_hull_meV_per_atom": 51, "magnetic_order": "none"}, "notes_on_the_results": {"notes": ["VASP then relaxed the perfect cell and three of the defect's structures in HSE06, on the same lattice. The perfect cell's atoms moved by up to 0.02 Å, which gained 0.06 eV, and the defect's structures were given the same moves beforehand. The valence-band top is the perfect cell's highest level, moved by r²SCAN's step from its k-point to the true top. The gap of 5.94 eV is HSE06's by our DFT code on r²SCAN's structure, plus the 0.09 eV by which relaxing widened it at the cell's k-point.", "With r²SCAN, VASP also relaxed the states that are stable or nearly so in a larger supercell, of 144 atoms whose images lie 11.4 Å apart, and corrected them likewise. That changed their energies by +0.03 eV at +1 and +0.01 eV at 0. HSE06 wasn't run in that cell, and its energies at those charges are given the same changes.", "Its levels in HSE06 aren't settled, since the study in r²SCAN, with self-interaction taken out, traps a hole on it, and the hybrid binds it less than that study does, and by under 0.6 eV if at all, starting from a structure from that study.", "Counting from the valence-band top, the study from r²SCAN's energies, in HSE06's gap of 5.85 eV on r²SCAN's structure, has (+1/0) at 0.79 eV. That study's energy at a charge of +1 isn't plain r²SCAN's, whose self-interaction tends to spread a carrier. The trapped hole's energy is taken from its orbital, as calculated in the same structure without that carrier. Not all of that study's levels are settled.", "These further numbers aren't settled. By HSE06's own states, at +2, +1 and 0, (+1/0) lies 0.02 eV inside the valence band, and the charge is 0 throughout the gap."]}, "run_times": {"this_property": ["Our DFT code, r²SCAN single point (36 atoms, 36 k-points): 34 s on 4 vCPUs (Intel Xeon 6975P-C).", "Our DFT code, HSE06 single point with band energies (36 atoms, 16 k-points, bands at 2 k-points): 92 s on 16 vCPUs (AMD EPYC).", "Our DFT code, r²SCAN single point with band energies (36 atoms, 36 k-points, bands at 4 k-points): 26 s on 4 vCPUs (AMD EPYC).", "Our DFT code, r²SCAN DFPT Γ-point phonons, permittivity and Born charges with their ground state (36 atoms, 36 k-points, further k-points of its own for the field's response): 3.3 min on 16 vCPUs (AMD EPYC).", "pydefect, finite-size charge corrections, 25 runs: 2 to 4 s each on 4 vCPUs, summing to 63 s.", "Its runs, timed or not, include those on the perfect crystal, and the semilocal search for the defect's structures."]}}